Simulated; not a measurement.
{"defect": "a dangling bond on C, backed by three C (a C on a Si site of the top layer)", "passivant": "Br", "place": "1.1 Å into the 4H-SiC from interface 1, the Si face, (0001), of 4H-SiC under SiO₂", "stack": "SiO₂ on the polar faces of 4H-SiC (model 4)", "series": ["one dangling bond's passivants (at H183, a dangling bond on C, backed by three C (a C on a Si site of the top layer)) in a stack of SiO₂ on the polar faces of 4H-SiC (model 4), by the passivant"], "model": "The clean cell has 280 atoms and is 11.1 × 11.1 Å in the plane. It repeats 15 Å of 4H-SiC and 11 Å of amorphous SiO₂, with no vacuum. In the plane the 4H-SiC has r²SCAN's lattice constant (a = 3.078 Å). The film is one small, fully bonded network of about 2.3 g/cm³, which stands in for the glass. Interface 1 has 11 Si–O bonds to the film, with one C adatom on a hollow between three Si (the H3 site) and one C atom on a Si site of the top plane. Interface 2 has six C–Si and three C–O bonds to the film. The cell is one of 48 networks that were annealed by switching bonds under a model of springs, with eight H atoms on chosen sorts of site. The learned potential PET-MAD relaxed the lowest, and r²SCAN chose among eight for a low energy, a clean gap, a small field in the channel and a usual density. The cell was aged until 47 anneals and pushes with PET-MAD proposed nothing that r²SCAN put 0.01 eV lower. r²SCAN then relaxed its atoms and its period. A real interface has many local structures, and this is only one.", "method": "Plane-wave PAW DFT in our DFT code, with waves that fade out about a cutoff of 510 eV and end at 561, the one k-point (¼, ¼, ¼) and 0.01 eV of Gaussian smearing. The meta-GGA r²SCAN and the screened hybrid HSE06 each relaxed all the atoms, at a fixed lattice. The learned potential PET-MAD, which knows no charge, relaxed 11 starts of the bare defect and 40 with the passivant, and proposed their forms. Rough neutral single points, and then the relaxed states' orbitals, suggested which charges could be stable with the Fermi level between about -1.6 and 4.7 eV on HSE06's scale below. No charge past ±4 was tried, nor past ±2 in a cell that differs from the clean one only by an O atom or an added H. r²SCAN relaxed the likeliest forms, and any that were built by rule, with the charge +1, 0 or −1 when bare and +2, +1 or 0 with the passivant. In each charge that the passivated one held, it also relaxed any new form among the lowest two that another learned potential found from those forms and 32 or more distortions. For the passivated defect that search had two rounds, whose starts and forms are counted together, repeats included. The second had more and other distortions, and handed up to twice as many forms to r²SCAN. HSE06 relaxed the lowest of them, and further starts. Each charge's lowest state was then solved again with a free spin and a search for lower electronic states. A charge counts only if it stays at the defect, and its periodic images are removed by this study's own solution of Komsa and Pasquarello's model for layered dielectrics. The single points are only of the charges that HSE06 holds. So small a cell can't show a shallow level. A layer's band edges are calculated apart, in the same functional on a k-mesh, and lined up by the potential at its inner atoms. They are the bulk material's, and lack a thin layer's confinement, though a monolayer's are those of the lone sheet. A crystal's have r²SCAN's shift from spin–orbit coupling, which nothing else has, and a glass's lie in the tails of its bands. No energy has vibrations or temperature.", "known_errors": "Against 10 measured activation energies of H₂'s reaction with dangling bonds and of the H's loss, with zero-point terms, HSE06 was 0.35 eV off on average (16% of their size). That missed our marks, but beat predicting no change between like cases. The others' mean misses were: HISS 0.36 eV (17%), r²SCAN 0.39 eV (18%). At the Si and Ge of a channel, its barriers counted from H₂ in the gas were on average 0.33 eV too low (21%), and its energies to free an H atom 0.48 eV too high (18%). Some of the measured barriers count from H₂ dissolved in the oxide, which could move that first error by 0.1 eV (6%) either way. Those are all in Si, SiGe, SiC or SiO₂, and no other material's, passivant's or step's energy was checked. r²SCAN's anharmonic X–H stretches were on average 2.6% from 12 measured ones, some of them on free surfaces. That failed our check, as it did no better between like cases than predicting no change. Against 10 measured levels of dangling bonds at Si and SiC under SiO₂, HSE06 was 0.58 eV off on average (28% of the gap). That failed our check, as it did no better between like cases than predicting no change. On Si its +1/0 levels were on average 0.31 eV too low (28%), and its 0/−1 levels 0.13 eV too high (12%). On SiC those of a C adatom over a second-layer C, which may not be the measured centre, were 2.01 eV too high (62%). On the hollow site, which was tried afterwards, its +1/0 level was 0.43 eV too low (13%), and its 0/−1 level 0.92 eV too high (28%). Against 46 measured levels of main-group defects in bulk crystals, placed in the middle of such stacks' channels, HSE06 gave a value for 43, and was 0.13 eV off on average (7% of the gap). That missed our marks, but beat predicting no change between like cases. Against 24 measured levels of transition metals placed likewise, HSE06 was 0.18 eV off on average (13% of the gap). That passed our check. Against 9 measured levels in insulators, which are less surely assigned, HSE06 gave a value for 7, and was 0.54 eV off on average (8% of the insulator's calculated gap), mostly too low. That missed our marks, but beat predicting no change between like cases. Against 36 measured valence offsets at insulators, HSE06 was 0.73 eV off on average (36% of their size), mostly too low. That missed our marks, but beat predicting no change between like cases. HSE06's isotropic hyperfine couplings were a median of 22% from 9 measured ones. That missed our marks, but beat predicting no change between like cases. This stack's HSE06 barrier for holes from 4H-SiC into amorphous SiO₂, at its (0001) face, is 0.30 eV (11%) under the median of 4 laboratories' measurements, which span 1.1 eV. This stack's HSE06 barrier for electrons from the valence edge of 4H-SiC into amorphous SiO₂, at its (0001) face, is 1.05 eV (18%) under one laboratory's measurement. A 4×4 k-mesh moved r²SCAN's formation energies of seven defects by up to 0.03 eV (about 1%) in a stack on Si that is 12 Å wide, and a Si vacancy's by 0.18 eV (about 5%) in one of 11 Å. The search for forms had one round unless the method says two, and it can miss a lower one, above all in a glass. After one round, a harder search put some charge over 0.1 eV lower in r²SCAN in 18 of 70 random defects, by 0.55 eV on average (19% of those formation energies) and up to 1.3. After two, a third round did so in 8 of 50 others, by 0.47 eV on average (23% of those formation energies) and up to 1.0. A state with fewer than two unpaired electrons had our DFT code's light search for lower electronic states, and its standard one lowered none of 180 such states. In 139 defects, VASP's r²SCAN levels on the same structures differed by 0.02 eV on average (0.8% of the first layer's HSE06 gap). In 73 cases drawn at random, a wider search from another seed found a passivated form over 0.1 eV lower in r²SCAN for 21, by up to 3.44 eV (74% of its binding energy). In 69 cases, VASP's r²SCAN binding energy on the same structures differed by 0.03 eV on average (0.5%).", "notes": ["The stack was built round an H atom at this site, so a larger passivant may have less room than one that was there as the insulator grew.", "In each charge the search preferred forms in which the passivant stays as a cap on that atom. One with other bonds can be lower.", "Bare: At a level outside the gap of 4H-SiC, one of the two charges would in time give its carrier to those bands. It stays at the defect here, since this thin cell's gap is wider or its own atoms hold it.", "With the passivant: None of the other charges that were tried gave HSE06 a deep level in that range. This cell can't show a shallow level.", "With the passivant: The defect may have further levels in its own layer's wider gap, since a charge whose orbital lies in the bands of 4H-SiC can't be kept on it here.", "With the passivant: In charge 0 it lies 0.0 Å into the amorphous SiO₂ from interface 1, the Si face, (0001), of 4H-SiC under SiO₂."], "conventions": "Edges, levels and orbitals count from each functional's own valence edge of 4H-SiC, where that layer comes nearest to the bare defect. A built-in field makes that edge vary with depth, which moves any energy that changes the charge. A binding energy is what it takes to remove the passivant, and a reaction energy is negative where passivation gives energy off. An energy at an edge or at mid-gap has the Fermi level there in 4H-SiC, and each defect in its lowest held charge. Atoms keep their numbers in the clean stack, added ones follow those, and z runs across the layers. Each near atom is at its periodic image nearest the defect, so a bond may cross the cell's edge. An IAO charge is an atom's charge in our DFT code's intrinsic atomic orbitals.", "band_edges_eV": {"HSE06": {"4H-SiC": {"valence": 0.0, "conduction": 3.13}, "amorphous SiO₂": {"valence": -2.52, "conduction": 4.95}}, "HISS": {"4H-SiC": {"valence": 0.0, "conduction": 3.67}, "amorphous SiO₂": {"valence": -2.87, "conduction": 5.67}}, "TASK": {"4H-SiC": {"valence": 0.0, "conduction": 2.96}, "amorphous SiO₂": {"valence": -2.3, "conduction": 6.19}}, "r²SCAN": {"4H-SiC": {"valence": 0.0, "conduction": 2.6}, "amorphous SiO₂": {"valence": -2.1, "conduction": 4.26}}, "G₀W₀ from HSE06, in the bulk crystal, on HSE06's scale, with no like correction to the defect's levels": {"known_error": "G₀W₀'s edges aren't shown to be better than the hybrids'. It has no vertex terms or vibrations, its gap of Si is 1.41 eV, or 26% over the 1.12 measured at room temperature, and a start from r²SCAN made seven crystals' gaps 6 to 15% narrower.", "4H-SiC": {"valence": -0.68, "conduction": 3.01}}}, "binding_energy_eV": {"against a free Br atom": {"with both in charge 0": {"HSE06": 1.43, "HISS": 1.47, "r²SCAN": 1.63}, "at the valence edge": {"HSE06": -0.05, "HISS": -0.2, "r²SCAN": 0.59}, "at mid-gap": {"HSE06": 1.43, "HISS": 1.47, "r²SCAN": 1.63}, "at the conduction edge": {"HSE06": 1.43, "HISS": 1.47, "r²SCAN": 1.63}}}, "reaction_energy_at_mid-gap_eV": {"exchanging atoms with Br₂ molecules": {"HSE06": -0.29, "HISS": -0.41, "r²SCAN": -0.48}, "from HBr, giving off 1/2 H₂": {"HSE06": 0.26, "HISS": 0.16, "r²SCAN": 0.05}}, "effect on the gap of 4H-SiC": {"bare, it has a deep level in the gap; with the passivant, it is neutral across the gap": ["HSE06", "HISS", "r²SCAN"]}, "lowest_held_charges_as_the_Fermi_level_rises_through_that_gap": {"bare": {"HSE06": ["+1", "0"], "HISS": ["+1", "0"], "TASK": ["+1", "0"], "r²SCAN": ["+1", "0"]}, "passivated": {"HSE06": ["0"], "HISS": ["0"], "r²SCAN": ["0"]}}, "charge_transition_levels_eV": {"bare": {"+1/0": {"HSE06": 1.48, "HISS": 1.66, "TASK": 1.17, "r²SCAN": 1.05}, "0/−1": {"HSE06": 3.35, "HISS": 3.95, "TASK": 3.08, "r²SCAN": 2.87}}, "passivated": "No deep level was found."}, "agreement_of_the_functionals": {"spread_of_the_binding_energy_at_mid-gap": "0.20 eV, or 14% of HSE06's binding energy", "all_give_the_reaction_with_the_elements_one_sign": true, "all_give_one_effect_on_the_gap": true}, "bare_at_mid-gap_in_HSE06": [{"charge": "0", "net_spin_moment_mu_B": 1, "atoms": [{"atom": "C169", "bonds_angstrom": {"C153": 1.575, "C152": 1.575, "C155": 1.578}, "bond_angles_degrees": [117.2, 117.7, 117.8], "iao_charge": 0.01, "iao_charge_in_the_clean_stack": -0.1}], "largest_move_of_a_host_atom_angstrom": {"within 5 Å": 0.17, "beyond": 0.01}, "hirshfeld_spins": {"C169": 0.57}, "hyperfine_couplings_MHz": [{"atom": "C169", "isotope": "C-13", "isotropic": 177.4, "principal_values": [105.4, 105.4, 321.3]}, {"atom": "Si137", "isotope": "Si-29", "isotropic": -73.7, "principal_values": [-85.5, -68.0, -67.5]}, {"atom": "Si140", "isotope": "Si-29", "isotropic": -73.6, "principal_values": [-85.3, -68.1, -67.5]}, {"atom": "C153", "isotope": "C-13", "isotropic": -19.7, "principal_values": [-21.7, -20.1, -17.3]}], "localised_orbitals": [{"eV": 1.12, "spin": "up", "filling": 1.0, "share_on_the_near_atoms": 0.83, "largest_shares": {"C169": 0.44}}], "included_correction_for_periodic_images_eV": 0.0}], "passivated_in_HSE06": [{"charge": "0", "net_spin_moment_mu_B": 0, "atoms": [{"atom": "Br281", "bonds_angstrom": {"C169": 1.955}, "iao_charge": 0.03}, {"atom": "C169", "bonds_angstrom": {"C152": 1.625, "C153": 1.63, "C155": 1.637, "Br281": 1.955}, "bond_angles_degrees": [101.7, 104.1, 106.7, 113.6, 114.1, 114.9], "iao_charge": 0.05, "iao_charge_in_the_clean_stack": -0.1}], "new_bonds_angstrom": {"C169–Br281": 1.95}, "largest_move_of_a_host_atom_angstrom": {"within 5 Å": 0.31, "beyond": 0.13}, "included_correction_for_periodic_images_eV": 0.0, "near_atoms_angstrom": {"C169": [0.0, 0.05, -0.98], "Br281": [0.0, -0.05, 0.98], "C152": [-0.38, -1.47, -1.39], "C155": [1.52, 0.51, -1.35], "C153": [-1.14, 1.15, -1.38], "Si177": [0.84, -2.86, -0.75], "Si172": [2.96, -0.63, -0.68], "Si166": [-2.13, -2.08, -0.86], "Si167": [-2.94, 0.78, -0.76], "Si173": [2.05, 2.29, -0.82], "O225": [-3.02, 0.52, 0.88], "Si170": [-0.83, 2.96, -0.82], "O264": [-2.37, -2.09, 0.77], "O280": [1.95, 0.52, 3.04], "Si137": [-0.41, -1.63, -3.3], "Si140": [1.7, 0.56, -3.27], "O249": [-0.51, 1.71, 3.3], "Si138": [-1.25, 1.29, -3.3], "C124": [0.02, 0.08, -3.95]}}], "charges_tried_and_not_held_with_the_passivant": {"HSE06": {"+1": "a hole lay in the stack's own filled states, wholly or in part"}, "r²SCAN": {"+2": "a hole lay in the stack's own filled states, wholly or in part", "+1": "a hole lay in the stack's own filled states, wholly or in part"}}, "run_times": ["r²SCAN relaxation in our DFT code, 4 runs (279 to 280 atoms): 35 to 208 s each on 16 vCPUs (AMD EPYC, Intel Xeon).", "search of the defect's forms with the learned potential PET-MAD, 3 runs (279 to 280 atoms): 244 to 423 s each on 16 vCPUs (AMD EPYC, Intel Xeon).", "r²SCAN single point with a search for lower states in our DFT code, 4 runs (279 to 280 atoms): 97 to 285 s each on 16 vCPUs (AMD EPYC, Intel Xeon).", "r²SCAN rough single points on the proposed forms in our DFT code, 3 runs (279 to 280 atoms): 56 to 110 s each on 16 vCPUs (AMD EPYC 9755, Intel Xeon).", "HSE06 relaxation in our DFT code (280 atoms): 266 s on 16 vCPUs (AMD EPYC).", "HSE06 single point with a search for lower states in our DFT code, 4 runs (279 to 280 atoms): 32 to 41 s each on one H200.", "HSE06 relaxation in our DFT code, 3 runs (279 atoms): 14 to 23 s each on one H200.", "HISS single point with a search for lower states in our DFT code, 4 runs (279 to 280 atoms): 43 to 75 s each on one H200.", "TASK single point with a search for lower states in our DFT code, 4 runs (279 to 280 atoms): 117 to 280 s each on 16 vCPUs (AMD EPYC, Intel Xeon).", "r²SCAN relaxation in our DFT code, 5 runs (280 atoms): 13 to 21 s each on one H100.", "relaxations with a learned potential, and not DFT, 2 runs (280 atoms): 3 to 11 s each on one shared H100.", "r²SCAN single point with a search for lower states in our DFT code (280 atoms): 11 s on one H100.", "HSE06 relaxation in our DFT code, 2 runs (280 atoms): 15 to 33 s each on one H100.", "HSE06 single point with a search for lower states in our DFT code (280 atoms): 37 s on one H100.", "HISS single point with a search for lower states in our DFT code (280 atoms): 46 s on one H100."]}